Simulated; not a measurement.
{"formula": "TiVO4", "space_group": "C2/m", "property": "lattice thermal conductivity", "of": {"temperature_K": 300}, "method": {"name": "the phonons' Boltzmann equation with three-phonon, four-phonon and isotope scattering but none by spins, and wave-like tunnelling between branches, on forces from r²SCAN+U", "program": "The DFT code, phono3py 4.13 and FourPhonon 1.3, with our own scripts for the force constants", "known_error": "In our test of r²SCAN near 300 K on 44 crystals that are bonded in three dimensions, it lay typically 13% above single crystals' measured values and 50% above polycrystals', and one in ten was off by a factor of 2. None of those was a metal or a magnet, or held hydrogen."}, "notes": ["The crystal is taken as perfectly ordered, and any mixing of its elements on one kind of site, as in a solid solution, would usually lower the conductivity, and greatly if their masses differ widely.", "The conductivity is a mean over directions, for the perfect lattice as it is at 0 K, whether or not that survives to this temperature.", "The force constants were fitted to the forces in 118 randomly displaced supercells, with Born charges found by perturbation theory with PBEsol+U, on the crystal as relaxed in that.", "The forces are those of the ferromagnetic state that was calculated, at 0 K. Heat that the spins carry is left out, and so is their scattering of phonons. That scattering would lower the lattice's part, above all where the spins are disordered. In our test at 300 K, MnF₂, MnO and MnTe, and NiO and Fe₂O₃ with a U, came out at 0.7 to 1.4 times their measured conductivities, but Cr₂O₃ at 3.4 times.", "The strongest bonds set the cubic forces' share, which says little of a loosely held atom.", "The carriers' medians are weighted by the heat that each mode carries, and that of the free path needn't be the product of the other two. These medians follow whichever modes still carry the heat, so more scattering can raise them.", "Branches are counted from the lowest at each wavevector.", "The phonons' mesh has 910 wavevectors, and a listed mode's share of the heat is that of all its equivalent wavevectors together. The modes nearest Γ also stand for the longer waves that the mesh misses, so their shares, and those of the lowest frequencies, depend on the mesh.", "Tunnelling between branches is in the conductivity, and is left out of the shares of the heat and of the medians. Tunnelling isn't calculated again for any figure in grains, with one isotope or without four-phonon scattering.", "The grains' walls are taken to scatter every phonon.", "The heat capacity and the diffusivity too are the vibrations' alone.", "Wavevectors q are in the reciprocal axes of the conventional cell.", "The remaining notes are on the crystal's structure and ground state.", "r²SCAN+U can choose the wrong magnetic order, or give one to a crystal that really has none.", "A U can give moments to a compound with one d electron that really has none, as it does the metal SrVO₃, and VO₂, whose ions really pair."], "caution": "The crystal's structure or ground state is in some doubt; see the notes after the results.", "values": {"conductivity_W_per_m_K": 9.1, "conductivity_by_axis_W_per_m_K": {"a": 9.1, "b": 11, "c": 7.0}, "isotopically_pure_conductivity_W_per_m_K": 9.2, "conductivity_in_100_nm_grains_W_per_m_K": 5.8, "lattice_thermal_diffusivity_mm2_per_s": 3.6, "isochoric_heat_capacity_MJ_per_m3_K": 2.57, "heat_carriers": {"median_free_path_nm": 45, "median_speed_km_per_s": 3.7, "median_lifetime_ps": 9.5, "percent_of_heat_capacity_that_carries_half_the_heat": 0.81}, "frequency_below_which_heat_is_carried_cm-1": {"50%": 76, "90%": 297}, "percent_of_heat_by_frequency_cm-1": {"0 to 50": 29, "50 to 100": 36, "100 to 150": 13, "150 to 200": 5, "200 to 250": 4, "250 to 300": 3, "300 to 350": 3, "350 to 400": 2, "over 400": 5}, "percent_of_heat_by_branch": {"1": 38, "2": 25, "3": 16, "4": 2, "5": 2, "6": 2, "7 to 36": 17}, "modes_that_carry_the_most_heat": [{"branch": 1, "at": "q = (0, 1/13, 0)", "equivalent_wavevectors": 2, "frequency_cm-1": 25, "speed_km_per_s": 3.7, "lifetime_ps": 170, "percent_of_heat": 3.4}, {"branch": 1, "at": "q = (1/5, 0, 0)", "equivalent_wavevectors": 2, "frequency_cm-1": 20, "speed_km_per_s": 3.4, "lifetime_ps": 250, "percent_of_heat": 3.1}, {"branch": 2, "at": "q = (0, 1/13, 0)", "equivalent_wavevectors": 2, "frequency_cm-1": 26, "speed_km_per_s": 3.9, "lifetime_ps": 120, "percent_of_heat": 2.7}, {"branch": 3, "at": "q = (1/5, 0, 0)", "equivalent_wavevectors": 2, "frequency_cm-1": 47, "speed_km_per_s": 8.2, "lifetime_ps": 30, "percent_of_heat": 2.2}, {"branch": 2, "at": "q = (0, 0, 1/7)", "equivalent_wavevectors": 2, "frequency_cm-1": 27, "speed_km_per_s": 3.5, "lifetime_ps": 110, "percent_of_heat": 2.1}, {"branch": 1, "at": "q = (0, 1/13, 1/7)", "equivalent_wavevectors": 4, "frequency_cm-1": 36, "speed_km_per_s": 3.6, "lifetime_ps": 62, "percent_of_heat": 2.0}, {"branch": 1, "at": "q = (1/5, 1/13, 0)", "equivalent_wavevectors": 4, "frequency_cm-1": 35, "speed_km_per_s": 4.0, "lifetime_ps": 49, "percent_of_heat": 1.9}, {"branch": 1, "at": "q = (1/5, 0, −1/7)", "equivalent_wavevectors": 2, "frequency_cm-1": 30, "speed_km_per_s": 3.7, "lifetime_ps": 86, "percent_of_heat": 1.7}], "heat_capacity_weighted_anharmonic_linewidth_percent_of_frequency": 2.1, "cubic_forces_at_classical_thermal_displacements_percent_of_harmonic": 15, "four_phonon_percent_of_heat_carrying_phonons_scattering": 7, "tunnelling_percent_of_conductivity": 6}, "structure": {"cell": {"a": 12.203, "b": 3.741, "c": 6.45, "beta": 106.91}, "sites": [["Ti", "4i", 0.1006, 0, 0.197], ["V", "4i", 0.1982, 0, 0.7809], ["O", "4i", 0.0576, 0, 0.8724], ["O", "4i", 0.1337, 0, 0.5147], ["O", "4i", 0.2614, 0, 0.1454], ["O", "4i", 0.3593, 0, 0.7856]], "relaxed_in": "r²SCAN+U (U = 1.4 eV on Ti and 1 eV on V)", "starting_structure": "a calculated one from the Alexandria database"}, "ground_state": {"method": "r²SCAN+U", "program": "dft", "energy_above_hull_meV_per_atom": 2, "magnetic_order": "ferromagnetic", "kind_of_order_is_decided_in_this_method": false}, "notes_on_the_results": {"notes": ["The conductivity would be 8% higher without four-phonon scattering, and 1% lower in the relaxation-time approximation.", "Our own correction for the longest sound waves, which phono3py's mesh samples poorly, gives 13% of the conductivity.", "A separate calculation of its harmonic spectrum, by frozen waves, found no imaginary mode at its own wavevectors.", "The remaining notes are on the crystal's structure and ground state.", "The magnetic order is undecided, since the lowest states are too close to rank with confidence."]}, "run_times": {"this_property": ["Drawing of randomly displaced supercells: 2 s on 4 vCPUs (AMD EPYC).", "r²SCAN+U single point, 122 runs (spin-polarised): from 15 s (36 atoms, 18 k-points) to 76 s (60 atoms, 32 k-points) on 16 vCPUs (AMD EPYC), summing to 58 min.", "PBEsol+U single point, 5 runs (12 atoms, spin-polarised): from 5 s (36 k-points, light settings) to 14 s (288 k-points) on 4 vCPUs (AMD EPYC), summing to 36 s.", "PBEsol+U search for the lowest filling of the orbitals, 2 runs (12 atoms, 16 k-points, spin-polarised, light settings): 2 to 13 s each on 4 vCPUs (AMD EPYC).", "PBEsol+U relaxation (12 atoms, 72 k-points, spin-polarised, 8 steps): 7 s on 16 vCPUs (AMD EPYC).", "PBEsol+U single point with band energies, 3 runs (12 atoms, 288 k-points, spin-polarised): from 7 s (bands at 68 k-points) to 13 s (bands at 144 k-points) on 16 vCPUs (AMD EPYC), summing to 28 s.", "PBEsol+U DFPT permittivity and Born charges with their ground state (12 atoms, 160 k-points, 320-point k-mesh for the field's response in a reduced basis, spin-polarised): 3.1 min on 16 vCPUs (AMD EPYC).", "phono3py and FourPhonon, phonon Boltzmann transport with three-phonon scattering and randomly sampled four-phonon processes, after a fit of force constants to given forces (12 atoms, 910 three-phonon q-points): 7.5 min on 16 vCPUs (AMD EPYC).", "Together these used 18 vCPU-hours."]}}